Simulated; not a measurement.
{"formula": "BaV6S8", "space_group": "R-3", "property": "band gap", "method": {"name": "HSE06, without phonons or spin–orbit coupling", "program": "dft", "known_error": "In our tests on 44 magnetic insulators of 3d metals, HSE06 missed the measured gap, mostly an edge of absorption, by 0.7 eV on average, and was usually too wide."}, "notes": ["HSE06's band edges were sought on its k-mesh, at points where the ground state's bands lie at or near their edges, and where its own levels pointed to a narrower gap. So a place that symmetry doesn't fix is usually taken from those bands, and is only rough.", "HSE06 can open a false gap in a magnetic chalcogenide, pnictide or intermetallic compound of V, Cr, Fe, Co or Ni that is really a metal, or make a real gap far too wide: in one of our tests three times the measured one.", "Coordinates of k are in the reciprocal axes of the conventional cell.", "The remaining notes are on the crystal's structure and ground state.", "Without a U, r²SCAN can turn an insulating sulfide or selenide with moments into a metal, as r²SCAN did GaV₄S₈ in our tests, though most such metals had no gap in HSE06 either.", "r²SCAN can give a metal moments that are too large, or that the real one lacks, and can choose the wrong order.", "r²SCAN's large moments on V made several metals' volumes over 5% too large in our tests."], "caution": "Some of these results are doubtful; see the notes after them.", "structure": {"cell": {"a": 9.323, "c": 11.518}, "sites": [["Ba", "3a", 0, 0, 0], ["V", "18f", 0.013, 0.1861, 0.3967], ["S", "6c", 0, 0, 0.2581], ["S", "18f", 0.0229, 0.3088, 0.5862]], "relaxed_in": "r²SCAN", "starting_structure": "a calculated one from the Alexandria database"}, "values": {"band_gap_eV": 0.61, "gap_type": "indirect", "valence_top_at": "Γ", "conduction_bottom_at": "zone-boundary point k = (0, 0, 1.5)", "least_direct_gap_eV": 0.84, "least_direct_gap_at": "near k = (0.51, −0.5, 0.99)"}, "ground_state": {"method": "r²SCAN", "program": "dft", "energy_above_hull_meV_per_atom": 115, "band_gap_eV": 0.0, "magnetic_order": "antiferromagnetic"}, "notes_on_the_results": {"notes": ["HSE06's state is the lower of two that were found with the d or f orbitals filled differently, by 17 meV per atom.", "The structure was relaxed as a metal's, since r²SCAN leaves it no gap."]}, "run_times": {"this_property": ["HSE06 single point with band energies, 6 runs (15 atoms, 54 k-points, spin-polarised): from 1.9 min (bands at 4 k-points) to 14 min (bands at 15 k-points) on 16 vCPUs, summing to 39 min.", "PBEsol+U single point, 5 runs (15 atoms, 3×3×3 k-mesh, spin-polarised): 29 s to 9.3 min each on 4 vCPUs, summing to 14 min.", "PBEsol+U search for the lowest filling of the orbitals (15 atoms, 3×3×3 k-mesh, spin-polarised, light settings): 4.7 min on 4 vCPUs (AMD EPYC).", "PBEsol+U single point (15 atoms, 3×3×3 k-mesh, spin-polarised): 35 s on 4 vCPUs (Intel Xeon).", "Together these used 12 vCPU-hours."]}}